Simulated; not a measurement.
{"formula": "La3Ag4In7", "space_group": "C2/m", "property": "plasma frequency and Fermi velocity", "method": {"name": "r²SCAN", "program": "The DFT code and BoltzTraP2 26.3.1", "known_error": "In our tests on 28 metals, its plasma frequencies missed the measured ones by 13% in the median and were mostly too high, most of all in the magnets Fe and FeSn, at 1.7 and 2.6 times the measured."}, "notes": ["BoltzTraP2 interpolated the bands from 1256 irreducible k-points. The sums over the Fermi surface are at 300 K, without spin–orbit coupling. The plasma frequency is Drude's, unscreened. All electrons are taken to have one mean free path λ, which isn't calculated. Correlations that make electrons heavier are left out."], "structure": {"cell": {"a": 17.468, "b": 4.688, "c": 10.565, "beta": 126.81}, "sites": [["La", "2a", 0, 0, 0], ["La", "4i", 0.3115, 0, 0.3083], ["Ag", "4i", 0.1355, 0, 0.8588], ["Ag", "4i", 0.3439, 0, 0.7194], ["In", "2c", 0, 0, 0.5], ["In", "4i", 0.1551, 0, 0.4257], ["In", "4i", 0.3302, 0, 0.9645], ["In", "4i", 0.4996, 0, 0.7111]], "relaxed_in": "r²SCAN", "starting_structure": "a calculated one from the Alexandria database"}, "values": {"plasma_frequency_eV": 3.15, "rms_fermi_velocity_1e5_m_per_s": 4.72, "resistivity_times_mean_free_path_1e-16_ohm_m2": 25.0, "lowest_plasma_frequency_eV": 2.39, "highest_plasma_frequency_eV": 3.7, "resistivity_times_mean_free_path_along_best_axis_1e-16_ohm_m2": 17.9, "resistivity_times_mean_free_path_along_worst_axis_1e-16_ohm_m2": 42.0}, "ground_state": {"method": "r²SCAN", "program": "dft", "energy_above_hull_meV_per_atom": 0, "magnetic_order": "none"}, "notes_on_the_results": {"notes": ["The plasma frequency is 3.70 eV along b, 3.23 at 5° from c and 2.39 at 5° from the normal to the bc plane, with a root mean square of 3.15. On their own k-mesh, these sums have 0.42 states per eV and atom at the Fermi level.", "The resistivity times λ is 17.9 × 10⁻¹⁶ Ω m² along b, 25.0 at 5° from c and 42.0 at 5° from the normal to the bc plane, with a harmonic mean of 25.0."]}, "run_times": {"this_property": ["r²SCAN single point with band energies, 8 runs (14 atoms, 135 k-points): from 11 s (bands at 69 k-points) to 62 s (bands at 320 k-points) on 16 vCPUs (AMD EPYC), summing to 5.7 min.", "BoltzTraP2, band interpolation and Boltzmann transport, 4 runs (14 atoms, 8 bands): from 7 s (69 irreducible k-points) to 17 s (1,256 irreducible k-points) on 4 vCPUs (AMD EPYC), summing to 40 s.", "Together these used 94 vCPU-minutes."]}}